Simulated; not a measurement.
{"series": "Responses to fields and strains: Fluorite oxides with 2 Al on cation sites, 1 Ce on cation sites and 1 anion vacancy, in a cell of 32 formula units, stress-free", "what_changes": "the host", "about": "These values are gathered from the members' own records, and the series may have further members that aren't given here. A pair of members is compared in the methods that have both. The methods disagree on it if two put it in opposite orders, each by more than any stated margin, and it's otherwise too close to tell if one is within that margin. Signs are counted likewise. A percentage is null where the mean size is within the margin. Agreement between methods doesn't show that they're right.", "quantities": [{"quantity": "the polar phase's mean static permittivity", "methods_and_checks": ["DFT, for one domain at 0 K, from structures that the learned potential PET-MAD proposed. Each functional has its own relaxations. Against measurements, the static permittivity of stress-free cells in r²SCAN+rVV10 had errors of −31 to +145% (8 values) in HfO2 and its alloys and −11 to +27% (6 values) in ZrO2 and its alloys."], "members": [{"member": "Hf0.5Zr0.5O2", "r²SCAN+rVV10": 24.3, "r²SCAN": 24.9, "PBEsol": 26.0, "LDA": 25.6, "HSE06": 24.3}, {"member": "HfO2", "r²SCAN+rVV10": 22.5, "r²SCAN": 23.1, "PBEsol": 24.1, "LDA": 23.1, "HSE06": 22.4}, {"member": "ZrO2", "r²SCAN+rVV10": 27.0, "r²SCAN": 27.7, "PBEsol": 28.2, "LDA": 27.1, "HSE06": 26.6}], "agreement": {"margin": 0.3, "all methods": {"on_each_member's_sign": {"agree": 3, "disagree": 0}, "on_each_pair's_order": {"agree": 3, "disagree": 0}}, "r²SCAN against r²SCAN+rVV10": {"on_each_member's_sign": {"agree": 3, "disagree": 0}, "on_each_pair's_order": {"agree": 3, "disagree": 0}, "mean_difference": 0.633, "mean_absolute_difference_as_percent_of_the_mean_size": 2.6, "mean_absolute_difference_in_changes_between_members_as_percent_of_their_mean_size": 2.2}, "PBEsol against r²SCAN+rVV10": {"on_each_member's_sign": {"agree": 3, "disagree": 0}, "on_each_pair's_order": {"agree": 3, "disagree": 0}, "mean_difference": 1.5, "mean_absolute_difference_as_percent_of_the_mean_size": 6.1, "mean_absolute_difference_in_changes_between_members_as_percent_of_their_mean_size": 11.1}, "LDA against r²SCAN+rVV10": {"on_each_member's_sign": {"agree": 3, "disagree": 0}, "on_each_pair's_order": {"agree": 3, "disagree": 0}, "mean_difference": 0.667, "mean_absolute_difference_as_percent_of_the_mean_size": 2.7, "mean_absolute_difference_in_changes_between_members_as_percent_of_their_mean_size": 26.7}, "HSE06 against r²SCAN+rVV10": {"on_each_member's_sign": {"agree": 3, "disagree": 0}, "on_each_pair's_order": {"agree": 3, "disagree": 0}, "mean_difference": -0.167, "mean_absolute_difference_as_percent_of_the_mean_size": 0.7, "mean_absolute_difference_in_changes_between_members_as_percent_of_their_mean_size": 8.9}}}, {"quantity": "the polar phase's e33, in C/m²", "methods_and_checks": ["DFT, for one domain at 0 K, from structures that the learned potential PET-MAD proposed. Each functional has its own relaxations. Signs are for an axis along the polarisation, as counted from the fluorite structure. This quantity wasn't checked against measurements in HfO2 or ZrO2."], "members": [{"member": "Hf0.5Zr0.5O2", "r²SCAN+rVV10": -1.74, "r²SCAN": -1.55, "PBEsol": -1.73, "LDA": -2.13, "HSE06": -1.48}, {"member": "HfO2", "r²SCAN+rVV10": -1.56, "r²SCAN": -1.41, "PBEsol": -1.55, "LDA": -1.73, "HSE06": -1.4}, {"member": "ZrO2", "r²SCAN+rVV10": -1.8, "r²SCAN": -1.54, "PBEsol": -1.69, "LDA": -2.04, "HSE06": -1.39}], "agreement": {"margin": 0.015, "all methods": {"on_each_member's_sign": {"agree": 3, "disagree": 0}, "on_each_pair's_order": {"agree": 1, "disagree": 1, "too_close_to_tell": 1}}, "r²SCAN against r²SCAN+rVV10": {"on_each_member's_sign": {"agree": 3, "disagree": 0}, "on_each_pair's_order": {"agree": 2, "disagree": 0, "too_close_to_tell": 1}, "mean_difference": 0.2, "mean_absolute_difference_as_percent_of_the_mean_size": 11.8, "mean_absolute_difference_in_changes_between_members_as_percent_of_their_mean_size": 45.8}, "PBEsol against r²SCAN+rVV10": {"on_each_member's_sign": {"agree": 3, "disagree": 0}, "on_each_pair's_order": {"agree": 2, "disagree": 1}, "mean_difference": 0.0433, "mean_absolute_difference_as_percent_of_the_mean_size": 2.5, "mean_absolute_difference_in_changes_between_members_as_percent_of_their_mean_size": 41.7}, "LDA against r²SCAN+rVV10": {"on_each_member's_sign": {"agree": 3, "disagree": 0}, "on_each_pair's_order": {"agree": 2, "disagree": 1}, "mean_difference": -0.267, "mean_absolute_difference_as_percent_of_the_mean_size": 15.7, "mean_absolute_difference_in_changes_between_members_as_percent_of_their_mean_size": 91.7}, "HSE06 against r²SCAN+rVV10": {"on_each_member's_sign": {"agree": 3, "disagree": 0}, "on_each_pair's_order": {"agree": 1, "disagree": 1, "too_close_to_tell": 1}, "mean_difference": 0.277, "mean_absolute_difference_as_percent_of_the_mean_size": 16.3, "mean_absolute_difference_in_changes_between_members_as_percent_of_their_mean_size": 104.2}}}, {"quantity": "the polar phase's d33 with its plane clamped, in pm/V", "methods_and_checks": ["DFT, for one domain at 0 K, from structures that the learned potential PET-MAD proposed. Each functional has its own relaxations. Signs are for an axis along the polarisation, as counted from the fluorite structure. This quantity wasn't checked against measurements in HfO2 or ZrO2."], "members": [{"member": "Hf0.5Zr0.5O2", "r²SCAN+rVV10": -4.72, "r²SCAN": -4.14, "PBEsol": -4.95, "LDA": -6.16, "HSE06": -3.83}, {"member": "HfO2", "r²SCAN+rVV10": -4.08, "r²SCAN": -3.66, "PBEsol": -4.27, "LDA": -4.64, "HSE06": -3.56}, {"member": "ZrO2", "r²SCAN+rVV10": -4.91, "r²SCAN": -4.12, "PBEsol": -4.74, "LDA": -5.57, "HSE06": -3.55}], "agreement": {"margin": 0.05, "all methods": {"on_each_member's_sign": {"agree": 3, "disagree": 0}, "on_each_pair's_order": {"agree": 1, "disagree": 1, "too_close_to_tell": 1}}, "r²SCAN against r²SCAN+rVV10": {"on_each_member's_sign": {"agree": 3, "disagree": 0}, "on_each_pair's_order": {"agree": 2, "disagree": 0, "too_close_to_tell": 1}, "mean_difference": 0.597, "mean_absolute_difference_as_percent_of_the_mean_size": 13.1, "mean_absolute_difference_in_changes_between_members_as_percent_of_their_mean_size": 44.6}, "PBEsol against r²SCAN+rVV10": {"on_each_member's_sign": {"agree": 3, "disagree": 0}, "on_each_pair's_order": {"agree": 2, "disagree": 1}, "mean_difference": -0.0833, "mean_absolute_difference_as_percent_of_the_mean_size": 4.3, "mean_absolute_difference_in_changes_between_members_as_percent_of_their_mean_size": 48.2}, "LDA against r²SCAN+rVV10": {"on_each_member's_sign": {"agree": 3, "disagree": 0}, "on_each_pair's_order": {"agree": 2, "disagree": 1}, "mean_difference": -0.887, "mean_absolute_difference_as_percent_of_the_mean_size": 19.4, "mean_absolute_difference_in_changes_between_members_as_percent_of_their_mean_size": 106.0}, "HSE06 against r²SCAN+rVV10": {"on_each_member's_sign": {"agree": 3, "disagree": 0}, "on_each_pair's_order": {"agree": 1, "disagree": 1, "too_close_to_tell": 1}, "mean_difference": 0.923, "mean_absolute_difference_as_percent_of_the_mean_size": 20.2, "mean_absolute_difference_in_changes_between_members_as_percent_of_their_mean_size": 101.2}}}, {"quantity": "the tetragonal phase's mean static permittivity", "methods_and_checks": ["DFT, for one domain at 0 K, from structures that the learned potential PET-MAD proposed. Each functional has its own relaxations. Against measurements, the static permittivity of stress-free cells in r²SCAN+rVV10 had errors of −31 to +145% (8 values) in HfO2 and its alloys and −11 to +27% (6 values) in ZrO2 and its alloys."], "members": [{"member": "Hf0.5Zr0.5O2", "note": "In every method the tetragonal cell has distorted with the cell's own period, and only 47 to 63% of the Hf and Zr that could have eight bonds keep them. That can halve its permittivity. In r²SCAN+rVV10 the tetragonal cell would deform if it were wholly free, so its permittivity is only that of a held cell. The other methods weren't tested for that.", "PBEsol": 35.8, "LDA": 33.1, "HSE06": 35.4}, {"member": "HfO2", "note": "In every method the tetragonal cell has distorted with the cell's own period, and only 35 to 63% of the Hf and Zr that could have eight bonds keep them. That can halve its permittivity.", "r²SCAN+rVV10": 29.3, "r²SCAN": 30.1, "PBEsol": 30.9, "LDA": 35.5, "HSE06": 30.1}, {"member": "ZrO2", "note": "In r²SCAN+rVV10, r²SCAN, PBEsol and HSE06 the tetragonal cell has distorted with the cell's own period, and only 59 to 71% of the Hf and Zr that could have eight bonds keep them. That can halve its permittivity. The other methods are in a less distorted form.", "r²SCAN+rVV10": 36.4, "r²SCAN": 37.8, "PBEsol": 39.4, "LDA": 33.1, "HSE06": 35.9}]}, {"quantity": "the monoclinic phase's mean static permittivity", "methods_and_checks": ["DFT, for one domain at 0 K, from structures that the learned potential PET-MAD proposed. Each functional has its own relaxations. Against measurements, the static permittivity of stress-free cells in r²SCAN+rVV10 had errors of −31 to +145% (8 values) in HfO2 and its alloys and −11 to +27% (6 values) in ZrO2 and its alloys."], "members": [{"member": "Hf0.5Zr0.5O2", "r²SCAN+rVV10": 19.1, "r²SCAN": 19.6, "PBEsol": 20.2, "LDA": 19.1, "HSE06": 18.9}, {"member": "HfO2", "r²SCAN+rVV10": 18.1, "r²SCAN": 18.4, "PBEsol": 19.2, "LDA": 18.3, "HSE06": 17.8}, {"member": "ZrO2", "r²SCAN+rVV10": 20.3, "r²SCAN": 20.7, "PBEsol": 21.3, "LDA": 20.1, "HSE06": 20.0}], "agreement": {"margin": 0.2, "all methods": {"on_each_member's_sign": {"agree": 3, "disagree": 0}, "on_each_pair's_order": {"agree": 3, "disagree": 0}}, "r²SCAN against r²SCAN+rVV10": {"on_each_member's_sign": {"agree": 3, "disagree": 0}, "on_each_pair's_order": {"agree": 3, "disagree": 0}, "mean_difference": 0.4, "mean_absolute_difference_as_percent_of_the_mean_size": 2.1, "mean_absolute_difference_in_changes_between_members_as_percent_of_their_mean_size": 9.1}, "PBEsol against r²SCAN+rVV10": {"on_each_member's_sign": {"agree": 3, "disagree": 0}, "on_each_pair's_order": {"agree": 3, "disagree": 0}, "mean_difference": 1.07, "mean_absolute_difference_as_percent_of_the_mean_size": 5.6, "mean_absolute_difference_in_changes_between_members_as_percent_of_their_mean_size": 4.5}, "LDA against r²SCAN+rVV10": {"on_each_member's_sign": {"agree": 3, "disagree": 0}, "on_each_pair's_order": {"agree": 3, "disagree": 0}, "mean_difference": 0.0, "mean_absolute_difference_as_percent_of_the_mean_size": 0.7, "mean_absolute_difference_in_changes_between_members_as_percent_of_their_mean_size": 18.2}, "HSE06 against r²SCAN+rVV10": {"on_each_member's_sign": {"agree": 3, "disagree": 0}, "on_each_pair's_order": {"agree": 3, "disagree": 0}, "mean_difference": -0.267, "mean_absolute_difference_as_percent_of_the_mean_size": 1.4, "mean_absolute_difference_in_changes_between_members_as_percent_of_their_mean_size": 4.5}}}]}